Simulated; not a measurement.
{"formula": "Ta6NiRu5", "space_group": "Immm", "property": "relaxed structure and formation energy", "method": {"name": "r²SCAN", "program": "dft", "known_error": "On alloys and other crystals with few anions or none in our tests, it missed measured formation enthalpies by 0.05 eV per atom and volumes by 1.5% on average. Its competing phases and elements may have used any of our builds. Put on one zero, their energies agreed within 0.13 meV per atom in nine of ten, but about one magnetic run in fifty ended in another state."}, "notes": ["A learned potential took the relaxation's first steps, and DFT finished it. No distortion of lower symmetry was looked for, except any that an order of spins or orbitals brings, so the crystal may be unstable against one.", "The values with spin–orbit coupling rest on a further run, with no atom moved. All the others leave it out.", "The hull is built from a list of measured and predicted phases of these elements, in the same method. Most of those were relaxed by a learned potential and then loosely by DFT, which in a few left the potential's cell as it was.", "In our tests the cohesive energies of 22 transition metals missed by 0.4 eV per atom on average, and a compound carries its elements' errors in proportion.", "The states at the Fermi level are averaged over about 0.1 eV.", "A label such as Ta1 counts that element's sites, in the structure's order.", "The formation energy is relative to bcc Ta, ferromagnetic fcc Ni and hcp Ru.", "Our list of phases has no other structure of this formula, so none was compared."], "values": {"formation_energy_eV_per_atom": -0.309, "energy_above_hull_meV_per_atom": 97, "cohesive_energy_eV_per_atom": 7.3, "band_gap_eV": 0.0, "states_at_fermi_level_per_eV_per_atom": 0.8, "unenhanced_sommerfeld_coefficient_mJ_per_K2_per_mol_of_atoms": 1.89, "density_g_per_cm3": 14.73, "volume_Å3_per_atom": 15.5, "magnetic_order": "none", "formation_energy_with_spin_orbit_eV_per_atom": -0.318, "band_gap_with_spin_orbit_eV": 0.0, "states_at_fermi_level_with_spin_orbit_per_eV_per_atom": 0.79, "dimensions_of_bonding": 3, "is_polar": false, "nearest_neighbours_Å": {"Ta–Ru": 2.66, "Ta–Ni": 2.72}, "neighbours": {"Ta1": "6 Ru (2 at 2.66, 2 at 2.73 and 2 at 2.78 Å), 2 Ni at 2.73 Å and 6 Ta (4 at 2.99, 1 at 3.43 and 1 at 3.44 Å)", "Ta2": "7 Ru (2 at 2.71, 4 at 2.73 and 1 at 2.83 Å), 1 Ni at 2.72 Å and 6 Ta (4 at 2.99 to 3.04 and 2 at 3.43 to 3.45 Å)", "Ni": "8 Ta (4 at 2.72 and 4 at 2.73 Å) and 4 Ru at 2.93 Å [cuboctahedron]", "Ru1": "8 Ta (4 at 2.71 and 4 at 2.73 Å) and 4 Ru at 3.05 Å", "Ru2": "8 Ta (2 at 2.66, 4 at 2.73 and 2 at 2.83 Å), 2 Ni at 2.93 Å and 2 Ru at 3.03 Å", "Ru3": "8 Ta (2 at 2.71, 4 at 2.73 and 2 at 2.78 Å) and 4 Ru (2 at 3.03 and 2 at 3.05 Å)"}, "lowest_mixture_of_other_formulas": [{"formula": "TaRu", "space_group": "P2/m", "share_of_atoms": 0.778, "formation_energy_eV_per_atom": -0.429, "structure_is_from": "our own calculations"}, {"formula": "TaNi3", "space_group": "I4/mmm", "share_of_atoms": 0.111, "formation_energy_eV_per_atom": -0.341, "structure_is_from": "the Materials Project"}, {"formula": "Ta3Ru", "space_group": "P4/mmm", "share_of_atoms": 0.111, "formation_energy_eV_per_atom": -0.313, "structure_is_from": "Alexandria"}], "energy_above_that_mixture_meV_per_atom": 97}, "structure": {"cell": {"a": 4.241, "b": 6.873, "c": 12.761}, "sites": [["Ta", "4g", 0, 0.2504, 0], ["Ta", "8l", 0, 0.2494, 0.3351], ["Ni", "2b", 0, 0.5, 0.5], ["Ru", "2c", 0.5, 0.5, 0], ["Ru", "4i", 0, 0, 0.1589], ["Ru", "4j", 0.5, 0, 0.3284]], "relaxed_in": "r²SCAN", "before_relaxation": {"source": "a calculated one from the Alexandria database", "space_group": "Immm", "cell": {"a": 4.261, "b": 6.966, "c": 12.822}, "sites": [["Ta", "4g", 0, 0.2515, 0], ["Ta", "8l", 0, 0.2483, 0.335], ["Ni", "2b", 0, 0.5, 0.5], ["Ru", "2c", 0.5, 0.5, 0], ["Ru", "4i", 0, 0, 0.1583], ["Ru", "4j", 0.5, 0, 0.3274]]}}, "notes_on_the_results": {"notes": ["No lower state came from starting with parallel or opposed spins."]}, "run_times": {"relaxation_and_ground_state": ["The learned potential PET-OMat, first guess at the structure, which DFT may not use (12 atoms): 7 s on 4 vCPUs (Intel Xeon).", "r²SCAN single point, 17 runs (12 atoms): from 18 s (192 k-points, light settings) to 60 s (192 k-points, spin-polarised, light settings) on 4 vCPUs (Intel Xeon), summing to 9.7 min.", "r²SCAN single point, 4 runs (24 atoms, spin-polarised, light settings): from 20 s (128 k-points) to 62 s (120 k-points) on 16 vCPUs, summing to 2.5 min.", "r²SCAN relaxation, 2 runs (12 atoms, 5 steps): 15 s (192 k-points) and 27 s (480 k-points) on 16 vCPUs (Intel Xeon).", "r²SCAN single point with band energies (12 atoms, 243 k-points, bands at 193 k-points): 10 s on 16 vCPUs (AMD EPYC).", "r²SCAN single point with density of states (12 atoms, 135 k-points, 1,080-point k-mesh for the density of states): 24 s on 16 vCPUs (Intel Xeon).", "r²SCAN+SOC single point with density of states (12 atoms, 135 k-points, 1,080-point k-mesh for the density of states): 70 s on 16 vCPUs (Intel Xeon).", "Together these used 2.0 vCPU-hours."]}}